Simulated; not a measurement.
{"formula": "CrAsSe", "space_group": "P2_13", "property": "effective masses", "method": {"name": "r²SCAN without spin–orbit coupling or phonons, as the bare bands' conductivity masses, averaged over each edge's carriers at 300 K", "program": "The DFT code and BoltzTraP2 26.3.1", "known_error": "We have no test on magnets, whose masses depend strongly on the functional."}, "notes": ["The distance to the next band is the least at one k-point, among the states within 0.1 eV of the edge.", "A density-of-states mass is that of one band with both spins which would hold as many carriers.", "The moments are held in their order, which a real crystal may have lost at 300 K. Another order, even of nearly the same energy, can halve or double a heavy mass.", "Coordinates of k are in the reciprocal axes of the conventional cell.", "The remaining notes are on the crystal's structure and ground state.", "r²SCAN can choose the wrong magnetic order, or give one to a crystal that really has none."], "caution": "The crystal's structure or ground state is in some doubt; see the notes after the results.", "values": {"electron_mass_mₑ": 1.2, "electron_density_of_states_mass_mₑ": 2.3, "effective_density_of_conduction_states_at_300_K_per_cm3": 8.6e+19, "conduction_bottom_at": "near k = (0.47, 0.47, 0.47)", "distance_to_the_next_conduction_band_of_its_spin_eV": 0.0, "distance_to_the_conduction_bottom_of_the_other_spin_eV": 0.39, "hole_mass_mₑ": 0.44, "hole_density_of_states_mass_mₑ": 1.6, "effective_density_of_valence_states_at_300_K_per_cm3": 5.1e+19, "valence_top_at": "near k = (0.39, 0, 0.37)", "distance_to_the_next_valence_band_of_its_spin_eV": 0.1, "distance_to_the_valence_top_of_the_other_spin_eV": 0.07}, "structure": {"cell": {"a": 6.126}, "sites": [["Cr", "4a", 0.0024, 0.0024, 0.0024], ["As", "4a", 0.6161, 0.6161, 0.6161], ["Se", "4a", 0.3875, 0.3875, 0.3875]], "relaxed_in": "r²SCAN", "starting_structure": "a calculated one from the Alexandria database"}, "ground_state": {"method": "r²SCAN", "program": "dft", "energy_above_hull_meV_per_atom": 39, "magnetic_order": "ferromagnetic"}, "notes_on_the_results": {"notes": ["The remaining notes are on the crystal's structure and ground state.", "Without a U, the gap in r²SCAN of a compound with moments on an open d shell can be several times too narrow."]}, "run_times": {"this_property": ["r²SCAN single point with band energies, 6 runs (12 atoms, 250 k-points, spin-polarised): from 13 s (bands at 22 k-points) to 60 s (bands at 320 k-points) on 16 vCPUs (AMD EPYC), summing to 4.2 min.", "r²SCAN single point with band energies (12 atoms, 250 k-points, bands at 1 k-point, spin-polarised): 33 s on 4 vCPUs (Intel Xeon).", "BoltzTraP2, band interpolation and Boltzmann transport (12 atoms, 14 bands, 602 irreducible k-points): 18 s on 4 vCPUs (Intel Xeon).", "Together these used 71 vCPU-minutes."]}}